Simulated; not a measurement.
{"formula": "K6Fe2O5", "space_group": "Cm", "property": "refractive index and optical absorption", "method": {"name": "r²SCAN+U by independent particles, moved to HSE06's gap, without excitons, local fields, phonons or spin–orbit coupling", "program": "dft", "known_error": "We have no test on magnets, and in our tests on 54 other crystals with direct gaps over 1.2 eV, it missed the refractive index measured below the gap by 3% on average."}, "notes": ["In a magnet one shift for all transitions is crude, and those within an ion's own shell, which colour many such crystals, are missing.", "The onsets share the error of HSE06's gap. In our tests on 44 magnetic insulators of 3d metals, HSE06 missed the measured gap, mostly an edge of absorption, by 0.7 eV on average, and was usually too wide.", "The remaining notes are on the crystal's structure and ground state.", "In our tests on oxides, the gap in r²SCAN with a U missed measured ones by 0.5 eV on average, and was about as often too wide as too narrow.", "r²SCAN+U can choose the wrong magnetic order, or give one to a crystal that really has none."], "caution": "The crystal's structure or ground state is in some doubt; see the notes after the results.", "values": {"refractive_index_at_long_wavelengths": 1.76, "electronic_permittivity": 3.1, "refractive_index_at_589_nm": 1.83, "refractive_index_at_589_nm_by_polarisation": {"along b": 1.8, "at 40° from a": 1.83, "at 38° from c": 1.87}, "birefringence_at_long_wavelengths": 0.042, "birefringence_at_589_nm": 0.069, "abbe_number": 12, "onset_of_direct_absorption_at_1_per_μm_eV": 3.0, "onset_above_band_gap_eV": 0.24, "onset_of_direct_absorption_at_10_per_μm_eV": 3.55, "direct_absorption_at_589_nm_per_μm": 0, "efficiency_of_an_ideal_solar_cell_0.5_μm_thick_by_direct_absorption_percent": 4.7}, "structure": {"cell": {"a": 6.878, "b": 11.4, "c": 6.635, "beta": 92.78}, "sites": [["K", "2a", 0, 0, 0], ["K", "2a", 0.2858, 0, 0.6591], ["K", "4b", 0.1375, 0.2903, 0.8235], ["K", "4b", 0.1408, 0.2587, 0.3307], ["Fe", "2a", 0.43, 0, 0.1606], ["Fe", "2a", 0.8309, 0, 0.5238], ["O", "2a", 0.5731, 0, 0.4115], ["O", "4b", 0.3378, 0.1401, 0.0484], ["O", "4b", 0.4466, 0.3593, 0.6016]], "relaxed_in": "r²SCAN+U (U = 2.5 eV on Fe)", "starting_structure": "a calculated one from the Materials Project"}, "ground_state": {"method": "r²SCAN+U", "program": "dft", "energy_above_hull_meV_per_atom": 5, "magnetic_order": "antiferromagnetic"}, "notes_on_the_results": {"notes": ["Every transition is moved up by 0.61 eV, which makes the least direct gap 2.85 eV, as in HSE06. The band gap in HSE06 is 2.76 eV, and without phonons nothing is absorbed between the two.", "The transition across r²SCAN+U's least direct gap is weak: its Kane energy 2|p|²/m is 0.21 eV, as a mean over polarisations. No transition at that point up to 3.0 eV higher has a mean Kane energy of 1 eV.", "Some polarisation reaches 1 per μm at 2.88 eV, and at 3.19 eV all of them do, a spread of 0.31 eV. The first polarisation lies along b and the last at 36° from c, 90° apart.", "Up to 10 eV, the mean ε₂, smoothed by 0.1 eV, has peaks of 2.0 at 3.7 eV, 3.5 at 6.2 eV and 2.0 at 9.0 eV.", "Sunlight (AM1.5G) offers 3.5 mA/cm² above the band gap of 2.76 eV, of which a film 500 nm thick on a mirror, with no reflection at its front, absorbs 2.1 by direct transitions. With only the radiative loss of a perfect absorber with that gap, a film's efficiency would be 4.7%.", "The remaining notes are on the crystal's structure and ground state.", "The lowest calculated mixture of competing phases rests on the fitted energy of Fe, with which that metal's compounds are usually off by 0.1 eV for each of its atoms, and seldom by over 0.3. Alloys and other metal-rich compounds of Fe are left out in r²SCAN+U, and one of them might lower the mixture."]}, "run_times": {"this_property": ["HSE06 single point with band energies (26 atoms, 18 k-points, bands at 6 k-points, spin-polarised): 44 s on 32 vCPUs (AMD EPYC).", "r²SCAN+U single point with independent-particle optics (26 atoms, 72 k-points, 236 bands, k·p interpolation between the k-points, spin-polarised): 2.7 min on 16 vCPUs (AMD EPYC).", "r²SCAN+U single point with independent-particle optics (26 atoms, 72 k-points, 1 k-point for the optics, 62 empty bands, spin-polarised): 84 s on 16 vCPUs (AMD EPYC).", "Together these used 89 vCPU-minutes."]}}